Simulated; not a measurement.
{"formula": "MnV(P2O7)2", "space_group": "P1", "property": "infrared spectrum", "method": {"name": "r²SCAN+U (U = 1.7 eV on Mn and 1 eV on V), from the harmonic vibrations at Γ and the Born charges, with those charges from Berry phases, and with the electronic permittivity in HSE06", "program": "dft", "known_error": "In our tests of r²SCAN on 200 measured infrared and Raman lines of 41 crystals, half of the frequencies were within 1.6% and nine in ten within 7%, soft ones worst, but no intensity was compared with a measurement; none of those tests was on a magnet."}, "notes": ["In our tests HSE06's electronic permittivity was 5% below the measured one in MnO, and 7 to 25% below PBEsol+U's in four oxides.", "By symmetry, the optical modes are 57A, seen in both Raman and infrared spectra.", "Only a few kinds of bond are examined in naming a mode's motion, so it may also stretch others.", "The lines are at their harmonic, transverse frequencies. Stability away from Γ wasn't calculated. Intensities are areas, averaged over directions and for a mole of the formula as it's written. A relative one has the largest as 100. Only the main shares of the kinetic energy are given.", "The remaining notes are on the crystal's structure and ground state.", "In our tests on oxides, the gap in r²SCAN with a U missed measured ones by 0.5 eV on average, and was about as often too wide as too narrow.", "r²SCAN+U can choose the wrong magnetic order, or give one to a crystal that really has none."], "caution": "The crystal's structure or ground state is in some doubt; see the notes after the results.", "structure": {"cell": {"a": 4.759, "b": 6.994, "c": 7.987, "alpha": 87.37, "beta": 88.47, "gamma": 73.11}, "sites": [["Mn", "1a", -0.0026, 0.0016, 0.0017], ["V", "1a", 0.4259, 0.544, 0.5021], ["P", "1a", 0.4498, 0.1571, 0.7668], ["P", "1a", 0.6073, 0.765, 0.1802], ["P", "1a", 0.8171, 0.7675, 0.6909], ["P", "1a", 0.9941, 0.3765, 0.2733], ["O", "1a", 0.0558, 0.7126, 0.5534], ["O", "1a", 0.0872, 0.1865, 0.1863], ["O", "1a", 0.1675, 0.1089, 0.811], ["O", "1a", 0.2546, 0.4458, 0.3284], ["O", "1a", 0.3701, 0.8104, 0.0524], ["O", "1a", 0.3796, 0.3482, 0.6524], ["O", "1a", 0.4836, 0.7443, 0.3599], ["O", "1a", 0.603, 0.6417, 0.672], ["O", "1a", 0.6279, 0.1717, 0.9162], ["O", "1a", 0.6363, 0.9933, 0.6412], ["O", "1a", 0.7892, 0.38, 0.4287], ["O", "1a", 0.7975, 0.9033, 0.1836], ["O", "1a", 0.8081, 0.5437, 0.1454], ["O", "1a", 0.9334, 0.7574, 0.8618]], "relaxed_in": "r²SCAN+U (U = 1.7 eV on Mn and 1 eV on V)", "starting_structure": "a calculated one from the Materials Project"}, "values": {"infrared_active_lines": 57, "strongest_line_cm-1": 974, "its_intensity_km_per_mol": 4467, "total_intensity_km_per_mol": 28871, "highest_polar_longitudinal_frequency_cm-1": 1283, "lines": [{"frequency_cm-1": 66, "symmetry": "A", "relative_intensity": 0, "raman_active": true, "kinetic_energy": "O 63%, P 30%"}, {"frequency_cm-1": 99, "symmetry": "A", "relative_intensity": 0, "raman_active": true, "kinetic_energy": "O 87%"}, {"frequency_cm-1": 125, "symmetry": "A", "relative_intensity": 0, "raman_active": true, "kinetic_energy": "O 91%", "motion": "bends P₂O₇ groups"}, {"frequency_cm-1": 137, "symmetry": "A", "relative_intensity": 3, "raman_active": true, "kinetic_energy": "O 53%, P 23%, V 15%"}, {"frequency_cm-1": 158, "symmetry": "A", "relative_intensity": 0, "raman_active": true, "kinetic_energy": "O 74%, P 17%", "motion": "turns P₂O₇ groups"}, {"frequency_cm-1": 173, "symmetry": "A", "relative_intensity": 1, "raman_active": true, "kinetic_energy": "O 72%, P 23%"}, {"frequency_cm-1": 177, "symmetry": "A", "relative_intensity": 3, "raman_active": true, "kinetic_energy": "O 76%"}, {"frequency_cm-1": 202, "symmetry": "A", "relative_intensity": 4, "raman_active": true, "kinetic_energy": "O 74%, P 16%"}, {"frequency_cm-1": 208, "symmetry": "A", "relative_intensity": 0, "raman_active": true, "kinetic_energy": "O 83%, P 15%"}, {"frequency_cm-1": 211, "symmetry": "A", "relative_intensity": 6, "raman_active": true, "kinetic_energy": "Mn 49%, O 39%"}, {"frequency_cm-1": 221, "symmetry": "A", "relative_intensity": 7, "raman_active": true, "kinetic_energy": "O 80%", "motion": "bends P₂O₇ groups"}, {"frequency_cm-1": 227, "symmetry": "A", "relative_intensity": 4, "raman_active": true, "kinetic_energy": "O 69%, Mn 20%"}, {"frequency_cm-1": 241, "symmetry": "A", "relative_intensity": 3, "raman_active": true, "kinetic_energy": "O 63%, Mn 18%"}, {"frequency_cm-1": 261, "symmetry": "A", "relative_intensity": 30, "raman_active": true, "kinetic_energy": "O 66%, V 21%"}, {"frequency_cm-1": 268, "symmetry": "A", "relative_intensity": 2, "raman_active": true, "kinetic_energy": "O 77%"}, {"frequency_cm-1": 283, "symmetry": "A", "relative_intensity": 10, "raman_active": true, "kinetic_energy": "O 80%"}, {"frequency_cm-1": 293, "symmetry": "A", "relative_intensity": 15, "raman_active": true, "kinetic_energy": "O 79%", "motion": "bends P₂O₇ groups"}, {"frequency_cm-1": 301, "symmetry": "A", "relative_intensity": 6, "raman_active": true, "kinetic_energy": "O 42%, Mn 26%, V 23%"}, {"frequency_cm-1": 323, "symmetry": "A", "relative_intensity": 6, "raman_active": true, "kinetic_energy": "O 83%", "motion": "bends P₂O₇ groups"}, {"frequency_cm-1": 329, "symmetry": "A", "relative_intensity": 11, "raman_active": true, "kinetic_energy": "O 70%, P 18%", "motion": "bends P₂O₇ groups"}, {"frequency_cm-1": 349, "symmetry": "A", "relative_intensity": 6, "raman_active": true, "kinetic_energy": "O 72%, V 16%", "motion": "bends P₂O₇ groups"}, {"frequency_cm-1": 354, "symmetry": "A", "relative_intensity": 10, "raman_active": true, "kinetic_energy": "O 91%", "motion": "bends P₂O₇ groups"}, {"frequency_cm-1": 376, "symmetry": "A", "relative_intensity": 17, "raman_active": true, "kinetic_energy": "O 88%", "motion": "bends P₂O₇ groups"}, {"frequency_cm-1": 387, "symmetry": "A", "relative_intensity": 23, "raman_active": true, "kinetic_energy": "O 80%", "motion": "bends P₂O₇ groups"}, {"frequency_cm-1": 399, "symmetry": "A", "relative_intensity": 0, "raman_active": true, "kinetic_energy": "O 89%", "motion": "bends P₂O₇ groups"}, {"frequency_cm-1": 410, "symmetry": "A", "relative_intensity": 2, "raman_active": true, "kinetic_energy": "O 92%", "motion": "bends P₂O₇ groups"}, {"frequency_cm-1": 432, "symmetry": "A", "relative_intensity": 9, "raman_active": true, "kinetic_energy": "O 71%", "motion": "bends P₂O₇ groups"}, {"frequency_cm-1": 434, "symmetry": "A", "relative_intensity": 2, "raman_active": true, "kinetic_energy": "O 80%", "motion": "bends P₂O₇ groups"}, {"frequency_cm-1": 464, "symmetry": "A", "relative_intensity": 3, "raman_active": true, "kinetic_energy": "O 69%, P 15%", "motion": "bends P₂O₇ groups"}, {"frequency_cm-1": 466, "symmetry": "A", "relative_intensity": 0, "raman_active": true, "kinetic_energy": "O 70%, P 21%", "motion": "bends P₂O₇ groups"}, {"frequency_cm-1": 484, "symmetry": "A", "relative_intensity": 11, "raman_active": true, "kinetic_energy": "O 77%, P 19%", "motion": "bends P₂O₇ groups"}, {"frequency_cm-1": 507, "symmetry": "A", "relative_intensity": 11, "raman_active": true, "kinetic_energy": "O 64%, P 33%", "motion": "bends P₂O₇ groups"}, {"frequency_cm-1": 517, "symmetry": "A", "relative_intensity": 2, "raman_active": true, "kinetic_energy": "O 63%, P 33%", "motion": "bends P₂O₇ groups"}, {"frequency_cm-1": 528, "symmetry": "A", "relative_intensity": 3, "raman_active": true, "kinetic_energy": "O 65%, P 22%", "motion": "bends P₂O₇ groups"}, {"frequency_cm-1": 536, "symmetry": "A", "relative_intensity": 3, "raman_active": true, "kinetic_energy": "O 68%, P 22%", "motion": "bends P₂O₇ groups"}, {"frequency_cm-1": 566, "symmetry": "A", "relative_intensity": 5, "raman_active": true, "kinetic_energy": "O 58%, P 25%", "motion": "bends P₂O₇ groups"}, {"frequency_cm-1": 571, "symmetry": "A", "relative_intensity": 0, "raman_active": true, "kinetic_energy": "O 73%, P 25%", "motion": "bends P₂O₇ groups"}, {"frequency_cm-1": 582, "symmetry": "A", "relative_intensity": 1, "raman_active": true, "kinetic_energy": "O 74%, P 20%", "motion": "bends P₂O₇ groups"}, {"frequency_cm-1": 602, "symmetry": "A", "relative_intensity": 1, "raman_active": true, "kinetic_energy": "O 64%, P 29%", "motion": "bends P₂O₇ groups"}, {"frequency_cm-1": 628, "symmetry": "A", "relative_intensity": 9, "raman_active": true, "kinetic_energy": "O 61%, P 31%", "motion": "bends P₂O₇ groups"}, {"frequency_cm-1": 632, "symmetry": "A", "relative_intensity": 8, "raman_active": true, "kinetic_energy": "O 57%, P 29%", "motion": "bends P₂O₇ groups"}, {"frequency_cm-1": 754, "symmetry": "A", "relative_intensity": 7, "raman_active": true, "kinetic_energy": "P 52%, O 47%", "motion": "stretches P–O symmetrically"}, {"frequency_cm-1": 779, "symmetry": "A", "relative_intensity": 0, "raman_active": true, "kinetic_energy": "P 49%, O 48%", "motion": "stretches P–O symmetrically"}, {"frequency_cm-1": 873, "symmetry": "A", "relative_intensity": 56, "raman_active": true, "kinetic_energy": "O 76%, P 23%", "motion": "stretches P–O"}, {"frequency_cm-1": 885, "symmetry": "A", "relative_intensity": 13, "raman_active": true, "kinetic_energy": "O 72%, P 28%", "motion": "stretches P–O antisymmetrically"}, {"frequency_cm-1": 906, "symmetry": "A", "relative_intensity": 76, "raman_active": true, "kinetic_energy": "O 71%, P 28%", "motion": "stretches P–O antisymmetrically"}, {"frequency_cm-1": 927, "symmetry": "A", "relative_intensity": 24, "raman_active": true, "kinetic_energy": "O 67%, P 32%", "motion": "stretches P–O antisymmetrically"}, {"frequency_cm-1": 974, "symmetry": "A", "relative_intensity": 100, "raman_active": true, "kinetic_energy": "O 69%, P 30%", "motion": "stretches P–O antisymmetrically"}, {"frequency_cm-1": 1026, "symmetry": "A", "relative_intensity": 4, "raman_active": true, "kinetic_energy": "O 92%", "motion": "stretches P–O antisymmetrically"}, {"frequency_cm-1": 1034, "symmetry": "A", "relative_intensity": 11, "raman_active": true, "kinetic_energy": "O 90%", "motion": "stretches P–O"}, {"frequency_cm-1": 1076, "symmetry": "A", "relative_intensity": 8, "raman_active": true, "kinetic_energy": "O 67%, P 32%", "motion": "stretches P–O"}, {"frequency_cm-1": 1090, "symmetry": "A", "relative_intensity": 18, "raman_active": true, "kinetic_energy": "O 74%, P 26%", "motion": "stretches P–O"}, {"frequency_cm-1": 1103, "symmetry": "A", "relative_intensity": 4, "raman_active": true, "kinetic_energy": "O 80%, P 19%", "motion": "stretches P–O"}, {"frequency_cm-1": 1110, "symmetry": "A", "relative_intensity": 4, "raman_active": true, "kinetic_energy": "O 71%, P 29%", "motion": "stretches P–O"}, {"frequency_cm-1": 1139, "symmetry": "A", "relative_intensity": 44, "raman_active": true, "kinetic_energy": "O 62%, P 38%", "motion": "stretches P–O antisymmetrically"}, {"frequency_cm-1": 1222, "symmetry": "A", "relative_intensity": 28, "raman_active": true, "kinetic_energy": "O 61%, P 39%", "motion": "stretches P–O antisymmetrically"}, {"frequency_cm-1": 1252, "symmetry": "A", "relative_intensity": 5, "raman_active": true, "kinetic_energy": "O 60%, P 40%", "motion": "stretches P–O antisymmetrically"}]}, "ground_state": {"method": "r²SCAN+U", "program": "dft", "energy_above_hull_meV_per_atom": 28, "magnetic_order": "ferromagnetic", "kind_of_order_is_decided_in_this_method": false}, "notes_on_the_results": {"notes": ["The Born charges, as means over directions and each element's atoms, are 4.02 for Mn, 6.58 for V, 4.51 for P and −2.05 for O. A line's dipole needn't follow from the mean Born charges, since their principal values run from 5.02 to 8.24 for V, from 2.28 to 6.48 for P and from −5.74 to −0.71 for O.", "The remaining notes are on the crystal's structure and ground state.", "The magnetic order is undecided, since the lowest states are too close to rank with confidence.", "The gap depends on the order: in r²SCAN+U and on the same k-points, another state, with opposed spins and no net moment, has a gap that is 0.06 eV wider."]}, "run_times": {"this_property": ["r²SCAN+U finite-difference Γ-point phonons with their ground state (20 atoms, 96 k-points, spin-polarised): 24 min on 16 vCPUs (AMD EPYC).", "r²SCAN+U single point with Berry-phase polarisation, 121 runs (20 atoms, 240 k-points, spin-polarised): 29 s to 3.1 min each on 16 vCPUs, summing to 2.2 h.", "HSE06 single point (20 atoms, 36 k-points, spin-polarised): 14 min on 16 vCPUs (Intel Xeon).", "HSE06 DFPT permittivity and Born charges with their ground state (20 atoms, 36 k-points, further k-points of its own for the field's response, spin-polarised): 7.0 min on 32 vCPUs (Intel Xeon).", "Together these used 49 vCPU-hours."]}}